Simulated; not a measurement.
{"material": "amorphous Si₅₆Zr₂₃Sr₁₆Mg₅ oxynitride with 54% N", "nominal_atomic_percent": {"Mg": 2.08, "N": 31.59, "O": 26.91, "Si": 23.24, "Sr": 6.64, "Zr": 9.55}, "how_its_cells_were_made": "The learned potential PET-MAD-S 1.6 cooled 6 melts of about 101 atoms (starting temperature 3900 to 4300 K) at 85 to 95 K/ps, with its pressure corrected to DFT's, to 45% of their starting temperature, and then to 300 K in a few ps. VASP, in r²SCAN+rVV10 without spin, then relaxed each glass's atoms and volume at 0 K. Springs kept the hot anions from pairing. So fast a quench leaves more disorder than a real glass has, and the composition may really crystallise or unmix.", "cell": "Number 1 of 6. One cell's values scatter about the glass's.", "atoms_in_the_cell": {"Mg": 2, "N": 32, "O": 27, "Si": 23, "Sr": 7, "Zr": 10}, "structure": {"method": "A learned potential's quench, last relaxed in r²SCAN+rVV10 by our DFT code.", "cubic_cell_side_angstrom": 11.049, "positions_angstrom": {"Mg": [[4.2, 1.98, 1.09], [4.87, 1.9, 9.0]], "N": [[0.08, 3.72, 6.7], [7.51, 3.6, 2.14], [10.79, 7.86, 7.93], [0.4, 6.48, 1.61], [0.26, 1.37, 8.08], [9.72, 8.15, 10.99], [9.21, 3.55, 4.5], [9.61, 10.82, 10.03], [6.87, 6.1, 8.11], [9.45, 3.23, 9.11], [8.09, 8.8, 3.5], [10.27, 3.92, 1.98], [1.03, 10.12, 8.81], [9.71, 1.23, 1.35], [2.67, 7.9, 8.08], [5.43, 8.43, 7.3], [2.99, 2.51, 5.2], [10.22, 8.54, 5.13], [1.47, 4.57, 10.77], [9.39, 0.16, 4.51], [3.06, 2.97, 9.19], [9.75, 10.36, 7.17], [6.72, 2.36, 4.6], [4.22, 8.67, 10.33], [7.73, 8.45, 9.35], [4.1, 3.96, 0.67], [3.87, 0.53, 10.76], [10.31, 5.68, 10.33], [8.28, 7.94, 6.86], [9.23, 5.93, 3.08], [1.51, 7.56, 10.31], [8.88, 1.9, 6.65]], "O": [[0.9, 10.55, 0.54], [2.43, 3.98, 2.9], [4.16, 6.06, 2.38], [0.84, 1.88, 3.81], [7.81, 5.43, 10.6], [3.07, 1.45, 2.59], [3.61, 5.85, 9.76], [4.89, 4.73, 6.54], [3.58, 10.87, 8.37], [2.17, 8.61, 2.51], [5.15, 1.64, 7.05], [5.86, 1.51, 2.02], [0.46, 5.13, 4.26], [3.38, 7.15, 5.68], [6.37, 2.85, 9.71], [7.28, 7.38, 1.43], [5.89, 10.79, 9.12], [9.62, 5.81, 5.92], [7.21, 10.79, 6.23], [6.7, 6.17, 5.23], [7.35, 4.0, 6.7], [7.74, 9.87, 0.78], [3.67, 9.75, 6.0], [0.6, 1.75, 10.71], [5.67, 9.2, 2.4], [10.55, 9.5, 2.66], [4.95, 3.66, 3.29]], "Si": [[8.78, 4.25, 2.92], [3.09, 4.21, 10.38], [9.8, 8.71, 6.78], [6.92, 7.88, 7.92], [10.23, 2.61, 7.65], [10.42, 4.51, 5.44], [6.34, 2.73, 2.96], [4.42, 10.28, 9.77], [9.54, 9.6, 3.92], [2.38, 2.47, 3.61], [8.76, 0.27, 6.14], [3.19, 7.5, 9.69], [7.99, 2.89, 5.58], [3.78, 8.27, 6.79], [1.14, 8.46, 8.72], [3.86, 4.5, 2.26], [6.39, 5.39, 6.63], [8.64, 9.36, 10.49], [7.19, 8.91, 2.05], [10.68, 0.48, 0.23], [10.6, 10.92, 8.54], [0.79, 6.1, 10.96], [10.91, 5.34, 2.72]], "Sr": [[5.05, 7.51, 3.98], [2.41, 4.66, 7.25], [3.7, 10.28, 1.86], [1.61, 0.52, 6.04], [5.56, 6.32, 0.22], [7.45, 1.25, 0.2], [1.39, 7.51, 4.43]], "Zr": [[4.88, 2.91, 5.57], [2.16, 1.01, 9.51], [0.67, 8.7, 1.28], [9.28, 6.96, 9.0], [8.51, 7.13, 4.83], [7.59, 4.15, 9.05], [5.42, 10.62, 7.07], [10.03, 1.72, 3.22], [10.62, 3.56, 10.86], [9.03, 6.45, 0.92]]}}, "density": {"method": "The volume that VASP's r²SCAN+rVV10 gave after the learned potential's quench.", "known_error": "It was 4% from the measured density (root mean square) in 45 oxide glasses and dense films.", "g_per_cm3": 3.82}, "thermal_conductivity": {"method": "Calculated by the harmonic theory of Allen and Feldman, in r²SCAN+rVV10 without spin, by our plane-wave PAW DFT code. That relaxed the cell's atoms again at its volume, to 0.003 eV/Å, and found its force constants by perturbation theory, at 500 eV and Γ. They were interpolated to 4×4×4 wavevectors, with the long-ranged forces of the Born charges. A mode's diffusivity sums its couplings to the others by the heat flux, and we gave that sum's delta function a Gaussian's standard deviation of 1.4 meV, which is four spacings of the lower half of the modes. The modes have Bose–Einstein statistics, and the structure is frozen at every temperature. Anharmonicity, the long free paths of sound waves, any electrons' heat and a film's interfaces are left out.", "known_error": "It usually reads low, and it failed its check on films. For about 55 bulk oxide glasses at room temperature, it gave a median 0.8 of the measured value, and 0.65 to 1.1 for eight in ten. About a quarter of those were measured as diffusivities, which we multiplied by our own heat capacities. For 19 oxide and nitride films the median was 0.8 too, but that range was 0.5 to 1.6, and it predicted the changes between one laboratory's films no better than assuming none. In–Zn and In–Ga–Zn oxides read 0.45 to 0.75, and no oxide of Hf or Zr could be checked. Other temperatures are nearly unchecked, and the cold values can be much lower still, as Si₃N₄'s was at 100 K.", "cautions": ["Some of these results are doubtful; see the notes after them."], "at_300_k_w_per_m_k": 0.768, "along_x_y_and_z_at_300_k_w_per_m_k": [0.715, 0.812, 0.777], "by_temperature_w_per_m_k": {"100 K": 0.377, "150 K": 0.522, "200 K": 0.628, "250 K": 0.708, "300 K": 0.768, "400 K": 0.849, "500 K": 0.898, "600 K": 0.929}, "notes_on_the_results": {"cautions": ["In this cell, some interpolated modes away from Γ are imaginary, and are left out."]}}, "dielectric_response": {"method": "Perturbation theory in r²SCAN+rVV10 by our DFT code, on a shifted 2×2×2 mesh, with the ions' part from the harmonic modes at Γ. One soft mode can dominate that part in a cell.", "known_error": "These weren't themselves checked against measurements. In 356 oxide cells both constants were a median 2% above those of a method in VASP, whose static constant erred by about 25% against measured oxides. That one was 1.6 to 1.8 times too high for five of nine films with much La or Zr, and only 0.4 to 0.6 of the four highest measured constants, those of Nb₂O₅, SrTa₂O₆, LaLuO₃ and a bismuth borate.", "electronic_dielectric_constant": 4.0, "static_dielectric_constant": 14.5, "mean_born_charges_e": {"Mg": 2.02, "N": -2.55, "O": -2.18, "Si": 3.2, "Sr": 2.59, "Zr": 4.48}}, "run_times": ["r²SCAN+rVV10 relaxation, perturbation theory with a field and Allen–Feldman sums in our DFT code (101 atoms): 506 s on 16 vCPUs (AMD EPYC)."]}